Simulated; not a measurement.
{"formula": "LaGaTeO6", "space_group": "P-31c", "property": "orbital make-up of the electronic states", "method": {"name": "r²SCAN, with Löwdin's projections of the states", "program": "our DFT code", "known_error": "In our tests on 61 crystals, our DFT code and VASP agreed within 0.05 eV on a centre and 1 point on a share nine times in ten, but another choice of orbitals often changes a share by 10 to 60% of itself, and typically moves a centre by 0.1 eV, or by 0.3 for an early metal's d and 0.7 for a metal's p."}, "notes": ["Our DFT code projects the states on free atoms' orbitals, made orthogonal by Löwdin's method, and our own script averages over energy, so counts and shares are approximate.", "A shell's centre is the mean energy of the middle 80% of its filled states, over all its element's atoms, and its marks are the means around their 10% and 90% points. Its count includes its share of the bonds, so a formally empty shell has one too.", "What a shell has below the lowest energy that is counted, as in the 2s bands of N, O and F, is left out, so its count can be short.", "Energies are from the valence-band top, and states are counted down to −12 eV, or −17 for Ga 4s and Te 5s. A shell may have gaps between its marks, so its centre is a mean and needn't be a level. Weight in a distant band can pull a mark far out, and the centre too.", "The shares of the highest filled and the lowest empty state are means over any states that are degenerate with them. Those within 0.3 eV can differ, since a flatter band nearby can outweigh that state.", "The rest of the states lies in shells that aren't named, such as most elements' outer s, or in no orbital, as between the atoms. At the lowest empty state it is so large that the named shells are a poor description. Most metals' empty p shells aren't projected on, so their neighbours' counts and shares take in part of that weight.", "The d shell of La is wide enough to take in part of the neighbours' states, so its weight in the filled states can be too high.", "The f shell of La is empty in the free atom, so its count is mixed in from other states, and its weight in the filled states depends much on the projection.", "r²SCAN puts the empty f levels of La too low, so their share of the lowest empty states can be too high.", "These states are calculated without spin–orbit coupling, which would split Te 5p.", "The remaining notes are on the crystal's structure and ground state.", "The gap in r²SCAN is typically 20 to 30% too narrow, by our tests."], "structure": {"cell": {"a": 5.154, "c": 10.475}, "sites": [["La", "2b", 0, 0, 0], ["Ga", "2c", "1/3", "2/3", 0.25], ["Te", "2d", "2/3", "1/3", 0.25], ["O", "12i", 0.0083, 0.3773, 0.646]], "relaxed_in": "r²SCAN", "starting_structure": "a calculated one from the Alexandria database"}, "values": {"filled_shells": {"La 5d": {"electrons_per_atom": 1.0, "centre_eV": -2.48, "lower_mark_eV": -5.1, "upper_mark_eV": -0.8}, "La 4f": {"electrons_per_atom": 0.2, "centre_eV": -1.35, "lower_mark_eV": -4.4, "upper_mark_eV": -0.2}, "Ga 4s": {"electrons_per_atom": 0.5, "centre_eV": -5.26, "lower_mark_eV": -7.8, "upper_mark_eV": -4.6}, "Ga 4p": {"electrons_per_atom": 0.7, "centre_eV": -3.26, "lower_mark_eV": -5.1, "upper_mark_eV": -1.6}, "Te 5s": {"electrons_per_atom": 0.7, "centre_eV": -8.72, "lower_mark_eV": -10.0, "upper_mark_eV": -8.3}, "Te 5p": {"electrons_per_atom": 1.2, "centre_eV": -4.75, "lower_mark_eV": -5.3, "upper_mark_eV": -3.6}, "O 2p": {"electrons_per_atom": 4.9, "centre_eV": -1.93, "lower_mark_eV": -5.0, "upper_mark_eV": -0.3}}, "shares_within_0.3_eV_of_the_valence_band_top_percent": {"O 2p": 95, "La 5d": 1, "La 4f": 1, "the rest": 3}, "shares_within_0.3_eV_of_the_conduction_band_bottom_percent": {"O 2p": 32, "Te 5s": 22, "Ga 4s": 5, "La 4f": 3, "La 5d": 1, "the rest": 37}, "shares_of_the_highest_filled_state_percent": {"O 2p": 96, "La 5d": 1, "the rest": 3}, "shares_of_the_lowest_empty_state_percent": {"O 2p": 28, "Te 5s": 20, "Ga 4s": 6, "La 5d": 1, "the rest": 45}}, "ground_state": {"method": "r²SCAN", "program": "our DFT code", "energy_above_hull_meV_per_atom": 0, "magnetic_order": "none"}, "run_times": {"this_property": ["Our DFT code, r²SCAN single point with density of states (18 atoms, 108 k-points, 1,014-point k-mesh for the density of states): 18 s on 16 vCPUs (AMD EPYC)."]}}